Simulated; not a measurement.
{"material": "amorphous Zn₅₆Si₃₀Sn₁₄ oxide", "nominal_atomic_percent": {"O": 59.02, "Si": 12.3, "Sn": 5.74, "Zn": 22.95}, "how_its_cells_were_made": "The learned potential PET-MAD-S 1.6 cooled 6 melts of about 100 atoms (starting temperature 3300 to 4000 K) at 72 to 89 K/ps, with its pressure corrected to DFT's, to 45% of their starting temperature, and then to 300 K in a few ps. VASP, in r²SCAN+rVV10 without spin, then relaxed each glass's atoms and volume at 0 K. Springs kept the hot anions from pairing. So fast a quench leaves more disorder than a real glass has, and the composition may really crystallise or unmix.", "cell": "Number 5 of 6. One cell's values scatter about the glass's.", "atoms_in_the_cell": {"O": 59, "Si": 12, "Sn": 6, "Zn": 23}, "structure": {"method": "A learned potential's quench, last relaxed in r²SCAN+rVV10 by our DFT code.", "cubic_cell_side_angstrom": 10.742, "positions_angstrom": {"O": [[4.21, 2.73, 9.97], [1.15, 8.68, 2.29], [6.82, 6.49, 10.58], [5.7, 5.91, 2.37], [10.06, 7.56, 6.75], [7.38, 9.77, 6.25], [4.78, 0.08, 9.69], [3.72, 7.96, 9.61], [3.25, 6.17, 6.91], [3.17, 10.45, 3.46], [9.29, 5.85, 4.86], [5.08, 8.84, 2.47], [6.78, 1.42, 7.31], [5.46, 5.15, 4.92], [3.62, 3.41, 7.04], [8.23, 3.35, 9.5], [7.83, 1.04, 0.04], [2.56, 2.25, 4.05], [6.9, 3.53, 0.91], [3.28, 7.94, 4.21], [9.58, 8.48, 4.35], [9.33, 2.76, 1.21], [8.72, 5.39, 7.84], [0.48, 0.14, 4.99], [0.11, 0.03, 10.35], [5.1, 1.74, 5.03], [0.96, 6.93, 4.76], [7.3, 3.57, 5.87], [0.44, 5.36, 7.8], [0.4, 0.6, 7.73], [1.15, 3.1, 6.19], [5.29, 9.14, 7.47], [7.71, 9.63, 2.93], [3.23, 5.37, 3.52], [2.08, 8.8, 7.41], [9.0, 6.21, 1.93], [2.45, 0.56, 9.52], [10.49, 0.7, 2.33], [9.39, 8.8, 0.8], [9.37, 2.61, 7.11], [9.68, 7.25, 9.35], [1.25, 2.85, 1.54], [5.87, 0.66, 2.38], [6.86, 7.14, 6.75], [5.71, 4.84, 7.98], [0.73, 2.55, 9.38], [1.25, 7.35, 10.52], [3.39, 7.0, 1.22], [10.38, 3.07, 3.6], [3.65, 0.36, 6.99], [7.51, 9.05, 8.75], [5.25, 9.6, 4.84], [8.6, 1.28, 5.22], [10.45, 4.69, 10.36], [2.88, 5.28, 10.02], [4.77, 3.49, 2.75], [0.91, 5.46, 2.28], [6.55, 9.27, 0.61], [3.6, 1.29, 1.19]], "Si": [[0.83, 0.93, 9.22], [10.59, 2.3, 2.12], [7.91, 2.2, 6.44], [6.88, 8.65, 7.32], [4.16, 9.21, 3.78], [4.84, 5.03, 3.43], [8.06, 2.64, 0.21], [10.15, 7.21, 5.16], [6.34, 9.89, 2.1], [9.98, 6.5, 7.99], [3.77, 1.2, 10.35], [2.78, 6.89, 10.43]], "Sn": [[10.54, 1.97, 5.41], [10.03, 3.8, 8.64], [5.54, 0.2, 6.25], [2.07, 6.98, 2.85], [4.21, 1.5, 3.19], [3.58, 9.61, 8.44]], "Zn": [[5.34, 3.53, 6.16], [2.86, 1.96, 6.03], [1.17, 10.35, 3.24], [2.43, 7.54, 5.98], [10.3, 6.4, 0.38], [9.27, 10.73, 0.88], [2.09, 4.69, 6.76], [6.71, 10.51, 9.79], [7.33, 5.4, 1.44], [2.02, 3.85, 3.13], [5.35, 7.4, 0.96], [0.59, 9.04, 0.4], [4.04, 4.28, 8.73], [1.46, 4.07, 0.05], [0.97, 10.0, 6.57], [7.74, 5.44, 6.02], [5.03, 3.26, 0.87], [8.44, 10.07, 4.68], [8.08, 8.0, 10.28], [9.97, 5.05, 3.2], [5.1, 6.23, 6.69], [8.96, 8.1, 2.53], [7.13, 5.24, 9.12]]}}, "density": {"method": "The volume that VASP's r²SCAN+rVV10 gave after the learned potential's quench.", "known_error": "It was 4% from the measured density (root mean square) in 45 oxide glasses and dense films.", "g_per_cm3": 4.69}, "thermal_conductivity": {"method": "Calculated by the harmonic theory of Allen and Feldman, in r²SCAN+rVV10 without spin, by our plane-wave PAW DFT code. That relaxed the cell's atoms again at its volume, to 0.003 eV/Å, and found its force constants by perturbation theory, at 500 eV and Γ. They were interpolated to 4×4×4 wavevectors, with the long-ranged forces of the Born charges. A mode's diffusivity sums its couplings to the others by the heat flux, and we gave that sum's delta function a Gaussian's standard deviation of 1.1 meV, which is four spacings of the lower half of the modes. The modes have Bose–Einstein statistics, and the structure is frozen at every temperature. Anharmonicity, the long free paths of sound waves, any electrons' heat and a film's interfaces are left out.", "known_error": "It usually reads low, and it failed its check on films. For about 55 bulk oxide glasses at room temperature, it gave a median 0.8 of the measured value, and 0.65 to 1.1 for eight in ten. About a quarter of those were measured as diffusivities, which we multiplied by our own heat capacities. For 19 oxide and nitride films the median was 0.8 too, but that range was 0.5 to 1.6, and it predicted the changes between one laboratory's films no better than assuming none. In–Zn and In–Ga–Zn oxides read 0.45 to 0.75, and no oxide of Hf or Zr could be checked. Other temperatures are nearly unchecked, and the cold values can be much lower still, as Si₃N₄'s was at 100 K.", "cautions": ["Some of these results are doubtful; see the notes after them."], "at_300_k_w_per_m_k": 0.74, "along_x_y_and_z_at_300_k_w_per_m_k": [0.729, 0.76, 0.732], "by_temperature_w_per_m_k": {"100 K": 0.454, "150 K": 0.575, "200 K": 0.651, "250 K": 0.703, "300 K": 0.74, "400 K": 0.788, "500 K": 0.817, "600 K": 0.835}, "notes_on_the_results": {"cautions": ["In this cell, some interpolated modes away from Γ are imaginary, and are left out."]}}, "dielectric_response": {"method": "Perturbation theory in r²SCAN+rVV10 by our DFT code, on a shifted 2×2×2 mesh, with the ions' part from the harmonic modes at Γ. One soft mode can dominate that part in a cell.", "known_error": "These weren't themselves checked against measurements. In 356 oxide cells both constants were a median 2% above those of a method in VASP, whose static constant erred by about 25% against measured oxides. That one was 1.6 to 1.8 times too high for five of nine films with much La or Zr, and only 0.4 to 0.6 of the four highest measured constants, those of Nb₂O₅, SrTa₂O₆, LaLuO₃ and a bismuth borate.", "electronic_dielectric_constant": 3.34, "static_dielectric_constant": 11.4, "mean_born_charges_e": {"O": -1.88, "Si": 3.24, "Sn": 3.95, "Zn": 2.11}}, "run_times": ["r²SCAN+rVV10 relaxation, perturbation theory with a field and Allen–Feldman sums in our DFT code (100 atoms): 505 s on 16 vCPUs (AMD EPYC)."]}